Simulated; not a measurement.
{"material": "amorphous SiO₂/largely crystalline HfO₂ with an oxide layer of 75% Rb and 25% Ta", "family": "dipole layers between amorphous silica and largely crystalline hafnia", "design": {"dopant": "Ta", "codopant": "Rb", "share": 75}, "added_cations_1e14_per_cm2": {"Rb": 5.44, "Ta": 1.81}, "method": "Learned potentials made this structure. NEP89 quenched the two films, and PET-MAD relaxed them, and then, with every mass set to 25 u, melted the middle of the stack at 5000 K, held it at 3200 K for 4.5 ps, cooled it to 1400 K in 9 ps and then to 100 K, and relaxed it. r²SCAN at 500 eV (PAW, Γ point, dipole correction) then relaxed it for up to 12 steps, towards 0.12 eV/Å. Atoms tagged 0 stayed where the potentials put them, and those tagged 2 moved as one body. The undoped stacks' and crystalline oxides' values were calculated beforehand in the DFT code, with the same PAW files. A threshold shift is the vacuum step of a blank, which is the same stack with a layer of HfO₂, less this stack's.", "check_against_measurements": "This method missed its check: for six elements, differences between mean shifts were 0.32 V off, where 0.25 was allowed and predicting no change gives 0.44. That supports a large change's direction, and not its size. The other quantities are unchecked. No measured shift was compared for Rb.", "limits": "There is no silicon channel, gate metal or fixed charge, and the layer was put at the interface by hand. The potentials have no explicit long-range electrostatics. PET-MAD's energies favour large dipoles more than r²SCAN's do, so it probably exaggerates differences between layers. The slab's free faces can set its gap. The melt's height is fixed by an assumed volume for each oxide, which the added thickness mostly repeats.", "note": "This is one small glass. Its step scatters from glass to glass by 0.6 to 1.2 V, depending on the layer, so only the mean of many is a prediction. A state's shares are as the DFT code divides it among the atoms, and another division would give other shares.", "zero_of_the_shifts": "The blank only adds HfO₂ to HfO₂, which should shift nothing, yet its vacuum step lies 0.26 ± 0.05 V from that of the stack with no layer, for an unknown cause. So the zero of these shifts is unsure by about that much, and those from the blank were mostly more negative than the measured ones.", "threshold_shift_of_all_cells_V": {"mean": -1.514, "standard_error": 0.102, "cells": 122, "mean_from_the_stack_with_no_layer": -1.242}, "r2SCAN": {"vacuum_step_hafnia_less_silica_eV": 1.927, "slab_gap_eV": 2.174, "highest_filled_state_shares": {"Si": 0.0, "O": 0.95, "Hf": 0.04, "Ta": 0.0, "Rb": 0.0}, "lowest_empty_state_shares": {"Si": 0.33, "O": 0.64, "Hf": 0.0, "Ta": 0.0, "Rb": 0.02}, "threshold_shift_V": -3.168, "largest_force_left_eV_per_angstrom": 0.093, "dopants": {"Rb": {"effective_coordination_number": 5.92, "oxygen_bond_angstrom": 2.897, "share_of_its_oxygens_on_Si": 0.77, "share_of_its_oxygens_on_Hf": 0.37}, "Ta": {"effective_coordination_number": 4.59, "oxygen_bond_angstrom": 1.907, "share_of_its_oxygens_on_Si": 0.3, "share_of_its_oxygens_on_Hf": 0.6}}, "Si_O_Si_bridges": 42, "oxygens_on_one_Si": 12, "O_O_bonds": 0}, "structure_from_the_learned_potentials": {"cell_angstrom": [10.5, 10.5, 30.0], "elements": "Si Si O O O O Si Si O Si Si Si O O Si O O O O O Si Si Si O Si Si O O Si Si O Si O O O O O Si Si O O O O O O O O O O O Si O Si O O O Si O O O Si O O O O O O O O Si Si O O O O O Hf Hf Hf O O O Hf O O O O O Hf O Hf O Hf O O O O Hf O O Hf O Hf Hf Hf O O Hf Hf O Hf O O O O O Hf O O O O O Hf Hf Hf O Hf O Hf O O O O O O Hf O O O O O Hf O Hf O Ta Rb Rb O O Ta O O O O Rb Rb O Rb Rb", "tags": "1110111010001000001010101001111100010000111001100100101001011110011001011121111112121222212121211222122211121122221211122121211222111122222211211111111111111111", "positions_angstrom": [[2.558, 9.338, 9.917], [8.245, 0.967, 9.46], [1.753, 6.229, 10.226], [2.651, 1.291, 7.486], [9.946, 8.779, 11.344], [7.494, 9.392, 12.467], [2.498, 3.525, 12.876], [8.625, 1.405, 6.376], [5.571, 3.723, 10.223], [2.862, 2.906, 7.416], [1.826, 6.92, 8.769], [10.411, 3.842, 6.327], [0.18, 1.439, 15.217], [6.499, 3.457, 7.65], [7.624, 4.631, 7.694], [4.256, 3.054, 6.495], [7.015, 5.874, 6.87], [8.949, 10.359, 5.954], [7.602, 7.917, 10.353], [7.37, 8.236, 5.828], [0.048, 10.263, 11.301], [3.783, 0.12, 7.523], [3.991, 4.043, 10.282], [3.461, 9.398, 6.492], [8.398, 8.326, 11.76], [7.291, 8.768, 9.034], [8.755, 1.414, 8.02], [9.087, 9.371, 19.887], [9.028, 6.433, 14.078], [7.185, 3.843, 10.348], [7.005, 2.63, 13.787], [0.26, 1.742, 13.648], [2.096, 7.242, 5.623], [6.136, 8.044, 8.144], [7.091, 1.838, 5.89], [3.328, 4.186, 14.095], [9.135, 4.276, 7.239], [0.604, 6.722, 6.11], [6.324, 7.329, 6.681], [3.176, 3.6, 8.875], [10.461, 0.388, 12.785], [9.64, 2.828, 13.148], [7.629, 2.289, 10.148], [7.843, 4.937, 9.257], [9.776, 2.42, 5.745], [2.873, 6.895, 12.898], [1.49, 8.514, 9.037], [1.421, 3.504, 6.91], [3.222, 7.095, 7.946], [7.777, 4.238, 11.784], [3.409, 7.758, 6.468], [8.639, 8.682, 8.075], [3.04, 2.314, 18.628], [4.869, 7.239, 5.959], [3.362, 8.248, 10.837], [10.0, 7.893, 5.845], [8.78, 8.806, 6.427], [1.626, 10.35, 10.795], [7.026, 10.352, 9.282], [3.694, 0.747, 18.572], [8.158, 3.569, 13.3], [1.79, 2.115, 13.244], [3.341, 3.17, 11.484], [5.224, 0.85, 7.299], [3.758, 9.966, 8.984], [8.367, 4.932, 14.181], [1.379, 4.648, 12.637], [0.204, 5.249, 5.49], [0.657, 6.54, 7.728], [2.946, 6.731, 11.305], [5.748, 2.313, 6.778], [9.583, 0.612, 10.289], [3.802, 3.719, 18.273], [6.291, 4.119, 18.956], [7.88, 2.486, 24.505], [1.029, 6.082, 20.946], [1.984, 5.818, 14.362], [4.71, 4.161, 20.224], [5.022, 7.767, 20.153], [8.857, 4.094, 19.165], [6.021, 2.446, 20.868], [2.63, 5.99, 24.498], [7.531, 5.743, 19.228], [10.321, 2.489, 24.448], [1.193, 7.757, 18.798], [7.882, 5.984, 24.5], [2.623, 9.49, 24.502], [10.275, 7.741, 22.491], [9.026, 7.738, 24.077], [6.186, 9.457, 20.777], [6.439, 9.486, 22.977], [6.942, 9.271, 16.795], [9.027, 0.735, 24.08], [0.794, 2.545, 20.763], [7.552, 4.232, 22.688], [6.495, 0.838, 18.856], [8.685, 2.136, 21.0], [3.773, 0.737, 24.078], [5.026, 0.736, 22.493], [7.555, 0.733, 22.692], [2.391, 9.476, 19.041], [5.026, 7.735, 22.491], [3.774, 7.739, 24.075], [3.776, 4.238, 24.079], [10.149, 0.854, 20.44], [9.089, 6.32, 20.277], [1.76, 2.223, 17.613], [1.19, 5.991, 22.972], [8.03, 10.05, 18.336], [6.172, 6.001, 20.824], [6.44, 5.985, 22.976], [7.554, 7.737, 22.69], [5.026, 4.236, 22.495], [10.277, 0.737, 22.492], [1.038, 9.5, 20.888], [10.322, 5.99, 24.445], [2.467, 6.193, 18.252], [7.933, 5.892, 17.262], [3.491, 2.43, 20.276], [2.304, 7.741, 22.683], [2.305, 0.74, 22.686], [3.758, 8.032, 18.433], [6.439, 2.483, 22.978], [7.6, 2.527, 19.479], [1.187, 9.49, 22.972], [6.514, 7.503, 18.67], [4.992, 0.622, 20.331], [10.318, 9.49, 24.447], [1.19, 2.489, 22.974], [2.628, 2.49, 24.503], [9.569, 10.016, 16.986], [2.513, 6.172, 16.229], [8.194, 7.442, 15.028], [3.797, 5.939, 19.863], [5.064, 9.486, 24.445], [9.027, 4.234, 24.075], [5.07, 2.486, 24.451], [5.072, 5.99, 24.451], [7.875, 9.486, 24.51], [2.304, 4.239, 22.688], [3.725, 9.47, 20.529], [0.024, 4.406, 20.254], [10.276, 4.235, 22.489], [10.413, 7.79, 20.404], [8.675, 6.918, 12.547], [6.997, 7.361, 16.57], [0.021, 3.951, 10.374], [5.598, 0.869, 11.921], [5.501, 6.782, 15.775], [0.881, 0.36, 18.923], [0.596, 0.672, 17.018], [1.132, 4.843, 18.695], [1.897, 9.935, 16.822], [9.033, 1.341, 18.575], [0.095, 6.396, 14.409], [5.847, 6.323, 13.062], [8.094, 0.116, 14.702], [4.038, 5.606, 10.801], [4.135, 9.192, 15.803], [5.497, 3.876, 16.058]]}, "structure_after_r2SCAN": {"cell_angstrom": [10.5, 10.5, 30.0], "elements": "Si Si O O O O Si Si O Si Si Si O O Si O O O O O Si Si Si O Si Si O O Si Si O Si O O O O O Si Si O O O O O O O O O O O Si O Si O O O Si O O O Si O O O O O O O O Si Si O O O O O Hf Hf Hf O O O Hf O O O O O Hf O Hf O Hf O O O O Hf O O Hf O Hf Hf Hf O O Hf Hf O Hf O O O O O Hf O O O O O Hf Hf Hf O Hf O Hf O O O O O O Hf O O O O O Hf O Hf O Ta Rb Rb O O Ta O O O O Rb Rb O Rb Rb", "tags": "1110111010001000001010101001111100010000111001100100101001011110011001011121111112121222212121211222122211121122221211122121211222111122222211211111111111111111", "positions_angstrom": [[2.552, 9.311, 9.906], [8.242, 0.967, 9.465], [1.702, 6.23, 10.207], [2.651, 1.291, 7.486], [9.973, 8.724, 11.259], [7.535, 9.358, 12.38], [2.455, 3.49, 12.804], [8.625, 1.405, 6.376], [5.552, 3.729, 10.147], [2.862, 2.906, 7.416], [1.826, 6.92, 8.769], [10.411, 3.842, 6.327], [0.016, 1.432, 15.128], [6.499, 3.457, 7.65], [7.624, 4.631, 7.694], [4.256, 3.054, 6.495], [7.015, 5.874, 6.87], [8.949, 10.359, 5.954], [7.619, 7.867, 10.312], [7.37, 8.236, 5.828], [0.04, 10.224, 11.266], [3.783, 0.12, 7.523], [3.976, 4.014, 10.295], [3.461, 9.398, 6.492], [8.441, 8.266, 11.716], [7.291, 8.768, 9.034], [8.755, 1.414, 8.02], [8.955, 9.219, 19.74], [8.997, 6.356, 14.054], [7.151, 3.838, 10.33], [6.942, 2.555, 13.696], [0.155, 1.719, 13.576], [2.096, 7.242, 5.623], [6.136, 8.044, 8.144], [7.091, 1.838, 5.89], [3.227, 4.086, 14.084], [9.135, 4.276, 7.239], [0.604, 6.722, 6.11], [6.324, 7.329, 6.681], [3.176, 3.6, 8.875], [10.404, 0.336, 12.738], [9.562, 2.805, 13.012], [7.621, 2.292, 10.129], [7.843, 4.937, 9.257], [9.776, 2.42, 5.745], [2.848, 6.907, 12.917], [1.494, 8.524, 8.981], [1.421, 3.504, 6.91], [3.222, 7.095, 7.946], [7.698, 4.248, 11.762], [3.409, 7.758, 6.468], [8.639, 8.682, 8.075], [2.893, 2.154, 18.493], [4.869, 7.239, 5.959], [3.314, 8.182, 10.802], [10.0, 7.893, 5.845], [8.78, 8.806, 6.427], [1.618, 10.326, 10.771], [7.026, 10.352, 9.282], [3.549, 0.578, 18.417], [8.084, 3.528, 13.253], [1.662, 2.118, 13.122], [3.394, 3.081, 11.478], [5.224, 0.85, 7.299], [3.758, 9.966, 8.984], [8.305, 4.872, 14.134], [1.457, 4.686, 12.441], [0.204, 5.249, 5.49], [0.657, 6.54, 7.728], [2.868, 6.676, 11.34], [5.748, 2.313, 6.778], [9.584, 0.582, 10.251], [3.633, 3.578, 18.16], [6.12, 3.951, 18.799], [7.736, 2.326, 24.341], [0.869, 5.914, 20.765], [1.977, 5.764, 14.38], [4.569, 3.988, 20.104], [4.891, 7.628, 20.037], [8.683, 3.95, 18.959], [5.88, 2.289, 20.71], [2.486, 5.83, 24.335], [7.358, 5.579, 19.015], [10.178, 2.328, 24.284], [1.041, 7.602, 18.664], [7.738, 5.824, 24.336], [2.48, 9.329, 24.339], [10.132, 7.581, 22.328], [8.883, 7.577, 23.914], [6.058, 9.297, 20.594], [6.296, 9.325, 22.814], [6.833, 9.19, 16.623], [8.884, 0.574, 23.916], [0.666, 2.391, 20.571], [7.409, 4.072, 22.525], [6.343, 0.688, 18.693], [8.561, 2.028, 20.844], [3.63, 0.577, 23.914], [4.882, 0.576, 22.33], [7.411, 0.573, 22.528], [2.239, 9.302, 18.955], [4.883, 7.575, 22.327], [3.63, 7.578, 23.911], [3.632, 4.077, 23.916], [10.017, 0.729, 20.289], [8.934, 6.182, 20.02], [1.646, 2.051, 17.446], [1.047, 5.83, 22.808], [7.894, 9.906, 18.214], [6.048, 5.856, 20.634], [6.296, 5.824, 22.813], [7.41, 7.577, 22.526], [4.882, 4.076, 22.331], [10.134, 0.577, 22.328], [0.906, 9.338, 20.719], [10.179, 5.829, 24.281], [2.295, 6.015, 18.248], [7.567, 5.66, 17.003], [3.351, 2.24, 20.137], [2.16, 7.581, 22.52], [2.161, 0.58, 22.523], [3.626, 7.879, 18.349], [6.295, 2.323, 22.814], [7.453, 2.38, 19.329], [1.044, 9.33, 22.809], [6.394, 7.4, 18.478], [4.85, 0.468, 20.185], [10.174, 9.33, 24.284], [1.047, 2.329, 22.811], [2.485, 2.329, 24.34], [9.429, 9.872, 16.846], [2.452, 6.01, 16.216], [8.132, 7.37, 14.955], [3.641, 5.771, 19.793], [4.921, 9.325, 24.282], [8.883, 4.074, 23.912], [4.927, 2.325, 24.288], [4.929, 5.829, 24.287], [7.732, 9.326, 24.347], [2.161, 4.079, 22.525], [3.582, 9.329, 20.421], [-0.169, 4.244, 20.1], [10.133, 4.075, 22.326], [10.249, 7.636, 20.265], [8.716, 6.866, 12.499], [6.799, 7.278, 16.42], [-0.095, 4.069, 10.431], [5.593, 0.832, 12.017], [5.314, 6.879, 15.499], [0.738, 0.191, 18.757], [0.478, 0.496, 16.876], [0.953, 4.642, 18.541], [1.734, 9.75, 16.594], [8.878, 1.188, 18.44], [0.064, 6.268, 14.368], [5.856, 6.529, 12.911], [8.029, 0.066, 14.651], [3.97, 5.565, 10.812], [4.208, 9.529, 15.951], [5.354, 3.911, 16.0]]}, "run_times": ["melt and quench of 2 cells with the learned potential PET-MAD, 64 runs (160 atoms): 2,483 to 6,581 s each on 4 vCPUs (AMD EPYC, Intel Xeon).", "r²SCAN relaxation, 122 runs (160 atoms): 119 to 1,539 s each on 16 vCPUs (AMD EPYC, Intel Xeon).", "HSE06 single point, 3 runs (160 atoms): 380 to 467 s each on 16 vCPUs (AMD EPYC)."]}